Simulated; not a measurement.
{"formula": "CsAgZn2Cl6", "space_group": "C2/c", "property": "refractive index and optical absorption", "method": {"name": "r²SCAN+rVV10 by independent particles, moved to HSE06's gap, without excitons, local fields, phonons or spin–orbit coupling", "program": "dft", "known_error": "In our tests on 54 crystals with direct gaps over 1.2 eV, it missed the refractive index measured below the gap by 3% on average, while Abbe numbers were about a quarter too high, and absorption near the edge was often only half the measured."}, "notes": ["The onsets rest on HSE06's gap, which is too narrow in such halides, and leave out excitons, which lower a real edge and so take back part of that error. In our tests on five, that gap lay from 1.5 eV under the measured edge of absorption to 0.3 above it.", "The remaining notes are on the crystal's structure and ground state.", "r²SCAN+rVV10 puts Cu's and Ag's filled d levels too high, so such a compound's gap is typically 1 to 2 eV too narrow, and can close."], "structure": {"cell": {"a": 13.225, "b": 12.185, "c": 6.973, "beta": 105.64}, "sites": [["Cs", "4e", 0, 0.2014, 0.25], ["Ag", "4e", 0, 0.6123, 0.25], ["Zn", "8f", 0.2185, 0.0916, 0.7924], ["Cl", "8f", 0.1097, 0.4352, 0.1307], ["Cl", "8f", 0.1373, 0.0206, 0.0187], ["Cl", "8f", 0.1649, 0.2636, 0.7155]], "relaxed_in": "r²SCAN+rVV10", "starting_structure": "a calculated one from the Alexandria database"}, "values": {"refractive_index_at_long_wavelengths": 1.74, "electronic_permittivity": 3.02, "refractive_index_at_589_nm": 1.77, "refractive_index_at_589_nm_by_polarisation": {"along c": 1.74, "along b": 1.77, "perpendicular to the bc plane": 1.78}, "birefringence_at_long_wavelengths": 0.032, "birefringence_at_589_nm": 0.035, "abbe_number": 40, "onset_of_direct_absorption_at_1_per_μm_eV": 4.94, "onset_above_band_gap_eV": 0.66, "onset_of_direct_absorption_at_10_per_μm_eV": 5.98, "direct_absorption_at_589_nm_per_μm": 0, "efficiency_of_an_ideal_solar_cell_0.5_μm_thick_by_direct_absorption_percent": 0.0}, "ground_state": {"method": "r²SCAN+rVV10", "program": "dft", "energy_above_hull_meV_per_atom": 24, "magnetic_order": "none"}, "notes_on_the_results": {"notes": ["Every transition is moved up by 1.08 eV, which makes the least direct gap 4.31 eV, as in HSE06. The band gap in HSE06 is 4.27 eV, and without phonons nothing is absorbed between the two.", "The transition across r²SCAN+rVV10's least direct gap, at Γ, is forbidden or nearly so: its Kane energy 2|p|²/m is under 0.01 eV. The first transition at that point whose mean Kane energy is 1 eV or more lies 0.99 eV higher.", "Direct absorption that is under 1 per μm, but can still matter in a thick piece, begins at the least direct gap of 4.31 eV.", "Some polarisation reaches 1 per μm at 4.90 eV, and at 5.24 eV all of them do, a spread of 0.34 eV. The first polarisation lies perpendicular to the bc plane and the last nearly perpendicular to the ab plane, 83° apart."]}, "run_times": {"this_property": ["HSE06 single point with band energies (20 atoms, 12 k-points, bands at 4 k-points): 18 s on 16 vCPUs (AMD EPYC).", "r²SCAN+rVV10 single point with independent-particle optics (20 atoms, 36 k-points, 191 bands, k·p interpolation between the k-points): 19 s on 16 vCPUs (AMD EPYC).", "r²SCAN+rVV10 single point with independent-particle optics (20 atoms, 36 k-points, 1 k-point for the optics, 42 empty bands): 13 s on 16 vCPUs (AMD EPYC).", "Together these used 13 vCPU-minutes."]}}